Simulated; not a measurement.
{"formula": "Pb3Ga2Cl8", "space_group": "C2/m", "property": "relaxed structure and formation energy", "method": {"name": "r²SCAN+rVV10", "program": "dft", "known_error": "On layered crystals in our tests, it missed measured formation enthalpies by 0.08 eV per atom and volumes by 1.9% on average. Its competing phases and elements may have used any of our builds. Put on one zero, their energies agreed within 0.13 meV per atom in nine of ten, but about one magnetic run in fifty ended in another state."}, "notes": ["A learned potential took the relaxation's first steps, and DFT finished it. No distortion of lower symmetry was looked for, except any that an order of spins or orbitals brings, so the crystal may be unstable against one.", "The values with spin–orbit coupling rest on a further run, with no atom moved. All the others leave it out. In our tests on four compounds of Pb, formation energies lay 0.12 eV per atom below measured enthalpies on average without the coupling, and 0.03 below with it.", "The hull is built from a list of measured and predicted phases of these elements, in the same method. Most of those were relaxed by a learned potential and then loosely by DFT, which in a few left the potential's cell as it was.", "Without spin–orbit coupling, which lowers free atoms of Tl, Pb, Bi and Po, the cohesive energy is too high.", "A label such as Pb1 counts that element's sites, in the structure's order.", "The formation energy is relative to fcc Pb, α-Ga and Cl₂ molecules.", "Our list of phases has no other structure of this formula, so none was compared.", "Without spin–orbit coupling, the gap in r²SCAN+rVV10 of a halide of Tl or Pb is typically about 10% too narrow.", "With spin–orbit coupling a gap in r²SCAN+rVV10 is usually too narrow, so it needn't be nearer the real one than the gap without."], "values": {"formation_energy_eV_per_atom": -1.157, "energy_above_hull_meV_per_atom": 147, "cohesive_energy_eV_per_atom": 3.15, "band_gap_eV": 2.33, "gap_is_direct": true, "least_direct_gap_eV": 2.33, "density_g_per_cm3": 4.23, "volume_Å3_per_atom": 31.58, "magnetic_order": "none", "formation_energy_with_spin_orbit_eV_per_atom": -1.085, "band_gap_with_spin_orbit_eV": 2.0, "least_direct_gap_with_spin_orbit_eV": 2.0, "dimensions_of_bonding": 2, "is_polar": false, "nearest_neighbours_Å": {"Ga–Cl": 2.74, "Pb–Cl": 2.86}, "neighbours": {"Pb1": "6 Cl (4 at 2.89 and 2 at 2.91 Å) [PbCl₆ octahedron, angles 86 to 94°]", "Pb2": "6 Cl (2 at 2.86, 2 at 2.89 and 2 at 2.95 Å) [PbCl₆ octahedron, angles 84 to 94°]", "Ga": "6 Cl (3 at 2.74 to 2.80 and 3 at 3.26 to 3.33 Å)", "Cl1": "3 Pb (1 at 2.91 and 2 at 2.95 Å)", "Cl2": "1 Ga at 2.74 Å and 2 Pb at 2.86 Å", "Cl3": "2 Ga at 2.80 and 3.26 Å and 2 Pb at 2.89 Å"}, "shortest_distances_of_other_pairs_Å": {"Pb–Ga": 3.79}, "lowest_mixture_of_other_formulas": [{"formula": "PbCl2", "space_group": "Pnma", "share_of_atoms": 0.692, "formation_energy_eV_per_atom": -1.464, "structure_is_from": "the Materials Project"}, {"formula": "GaCl2", "space_group": "C2/m", "share_of_atoms": 0.231, "formation_energy_eV_per_atom": -1.258, "structure_is_by_analogy": true}, {"formula": "Ga", "share_of_atoms": 0.077}], "energy_above_that_mixture_meV_per_atom": 147}, "structure": {"cell": {"a": 13.416, "b": 8.483, "c": 7.214, "beta": 90.13}, "sites": [["Pb", "2a", 0, 0, 0], ["Pb", "4h", 0, 0.2589, 0.5], ["Ga", "4i", 0.2824, 0, 0.994], ["Cl", "4i", 0.1179, 0, 0.3382], ["Cl", "4i", 0.3786, 0, 0.6593], ["Cl", "8j", 0.1178, 0.2489, 0.8352]], "relaxed_in": "r²SCAN+rVV10", "before_relaxation": {"source": "a calculated one from the Alexandria database", "space_group": "C2/m", "cell": {"a": 13.924, "b": 8.691, "c": 7.316, "beta": 91.49}, "sites": [["Pb", "2a", 0, 0, 0], ["Pb", "4h", 0, 0.2562, 0.5], ["Ga", "4i", 0.2888, 0, 0.9867], ["Cl", "4i", 0.1131, 0, 0.3398], ["Cl", "4i", 0.3885, 0, 0.6598], ["Cl", "8j", 0.1198, 0.2356, 0.8349]]}}, "notes_on_the_results": {"notes": ["Through its 6 Cl, Pb1 shares faces with 2 Ga, edges with 4 Pb, and corners with 4 Ga. Through its 6 Cl, Pb2 shares edges with 4 Pb, and corners with 8 Ga. Through its 6 Cl, Ga shares a face with 1 Pb, edges with 2 Ga, and corners with 10 Pb.", "The strongest bonds, judged by their lengths, form layers, and the shortest contact between those is Ga–Cl at 3.26 Å.", "The GaCl₂ in the mixture lies 30 meV per atom below a measured form, which is in space group Pnna (COD 2107309).", "No moments survive from a start with parallel spins.", "The band gap is direct, at Γ."]}, "run_times": {"relaxation_and_ground_state": ["The learned potential PET-MAD, first guess at the structure, which DFT may not use (13 atoms): 13 s on 4 vCPUs (AMD EPYC).", "r²SCAN+rVV10 single point, 2 runs (13 atoms): 19 s (18 k-points) and 26 s (24 k-points, spin-polarised) on 4 vCPUs (Intel Xeon).", "r²SCAN+rVV10 relaxation, 2 runs (13 atoms): 13 s (24 k-points, 9 steps) and 23 s (90 k-points, 2 steps) on 16 vCPUs (Intel Xeon).", "r²SCAN+rVV10 single point with band energies (13 atoms, 30 k-points, bands at 65 k-points): 15 s on 16 vCPUs (Intel Xeon).", "r²SCAN+rVV10 single point with band energies (13 atoms, 30 k-points, bands at 5 k-points): 13 s on 4 vCPUs (Intel Xeon).", "r²SCAN+rVV10+SOC single point with band energies, 2 runs (13 atoms, 18 k-points): 13 s (with a search for the band edges over many further k-points) and 19 s (bands at 10 k-points) on 16 vCPUs (Intel Xeon).", "Together these used 27 vCPU-minutes."]}}